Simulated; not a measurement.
{"title": "Selective deposition: a molecule's loss from a full layer of tBuCOOH [pivalic acid] on bare TiN(100), by H₂ [hydrogen]", "notation": "A star marks what is bound to the surface. Where an atom or a bond is called the face's, it may be the layer's.", "scope": "Only a few sorts of loss were searched, and “the by-product” is whatever leaves the layer. The co-reactant has to react within the layer. Any that splits elsewhere on the metal and diffuses in is left out. No other isomer of what leaves was searched.", "series": [{"series": "Selective deposition: a molecule's loss from a layer of tBuCOOH [pivalic acid] on each surface, by H₂ [hydrogen]", "what_changes": "the surface"}, {"series": "Selective deposition: a molecule's loss from a layer of each inhibitor on bare TiN(100), by H₂ [hydrogen]", "what_changes": "the inhibitor"}, {"series": "Selective deposition: a molecule's loss from a layer of tBuCOOH [pivalic acid] on bare TiN(100), by each co-reactant", "what_changes": "the co-reactant"}], "method": {"slab": "The slab was cut from the bulk crystal, with 4 atomic layers. The lowest 2 are held at the bulk's places. Its pattern was then repeated in a wider cell. It carries a layer of C₅H₉O₂ from tBuCOOH, held by O–Ti bonds (tBuCOOH → C₅H₉O₂* + ½ H₂), with 7 in the cell, or 3.9 per nm². Learned potentials proposed that packing, and it's full by our own criterion. For each sort of loss up to three molecules were tried, from the half that the potential finds better held (or the nearest pairs, for a disulfide), and the easiest is given. A weaker one may go sooner, and the last ones later. For this record DFT relaxed all but the 80 held atoms of the slab's 272 (Ti₈₀C₃₅H₆₃N₈₀O₁₄), in a periodic cell of 13.36 by 13.36 Å at 90° (1.78 nm²) that is 27.5 Å high.", "dft": "Plane-wave PAW DFT, with a cutoff of 540 eV (around which the plane waves fade out), a 2×2 mesh of k-points shifted from Γ by 0.5 and 0.5 of a step, Gaussian smearing of 0.2 eV and a dipole correction. Each gas is one molecule in a box, at the same cutoff. Structures were converged on r²SCAN+rVV10's own forces, to 0.03 eV/Å unless a doubt says otherwise, by our optimiser, in which a learned potential only chooses the next point. Each energy is then a single point with a search for lower electronic states, magnetic ones included. The values in optB88-vdW, rev-vdW-DF2 and RPBE are such single points on r²SCAN+rVV10's structures, and not those methods' own minima or saddles. RPBE has no dispersion term, so can put a state that dispersion binds, as it does a large adsorbed molecule, far too high.", "search_for_poses": "The bound state is the lowest unreacted one that the searches for reactions met, so only places near the reacting sites were tried.", "search_for_reactions": "The sorts of reaction were chosen by rule, from the molecule's groups and the face's sites. Each was searched with the potential PET-MAD (PET-MAD-S 1.6, learned from r²SCAN without spin), with D3(BJ) added, from many docked starts at a few sites of each kind, by climbing from half-made bonds and by driving them. DFT followed the likeliest paths of the likeliest sorts, going by their tops and by how firmly their products are held. A product is its own path's, and a lower one may lie at another site. A saddle has a negative curvature in DFT, and was followed down on both sides. No barrier was searched for between the gas, the bound state and a path's own start. A lower path, or another reaction altogether, may exist.", "warnings": "The optimiser's points go through the program's interface for dynamics, which can warn of a trajectory's energy whenever the search jumps to an unrelated structure. A real change of electronic state at a given structure shows against its single point, and is then listed as a doubt.", "states": "All of these are r²SCAN+rVV10's, unless a key names another method. An atom's number is its place in the cell, and a bonded neighbour is any atom within about 1.3 times the sum of the covalent radii, which at a saddle can be a mere contact. Energies count from the surface before the step, with any arriving gas far away. An imaginary wavenumber is from DFT's curvature along a direction that the optimiser's model gave, so its size is a lower limit. Where a molecule has no bound empty level, its LUMO is a state of its box. A d band's centre is taken from 10 eV below the Fermi level to 5 eV above. The dipole is the whole cell's, and is positive where its positive end is on top. Lists of vibrations hold the other atoms still, and so can give a smaller imaginary one. Positions are those of the molecule and the atoms that hold it, with the vacuum along +z."}, "known_errors": ["This method's transition states missed our check against measurements: r²SCAN+rVV10 put 18 of 19, mostly of small molecules on silicon and metals, lower against the gas than experiments do, and was off by 0.38 eV on average (76% of their mean size, or 3.7 decades in a rate at 250 °C), and rev-vdW-DF2 by 0.30 eV (59%). A second check judged r²SCAN+rVV10's mean errors by pass marks that we fixed beforehand. Its measurements are mostly of small molecules, and its desorptions mostly of weakly bound ones, near 200 K. The 55 free-energy barriers to desorption from metals were 22% off, mostly too high, which passes, but is no better than guessing one value for all (rev-vdW-DF2 was 30% off, mostly too low, and misses). Without Au and Ag r²SCAN+rVV10's error is 32%, which would miss. The 31 on bare oxides and graphite were 18% off, which passes (rev-vdW-DF2 was 29% off, and misses). The 20 prefactors of desorption were 1.5 decades off, mostly too high, which only just passes, but is no better than guessing one value for all. The 16 free-energy barriers to a first reaction on metals were 26% off, mostly too low, which misses (rev-vdW-DF2 was 26% off, mostly too low, and misses). The 14 free-energy barriers to a layer's decomposition on metals were 51% off, mostly too high, which misses, and is no better than guessing one value for all (rev-vdW-DF2 was 50% off, and misses). The worst was four times too high, in a perfect layer that left its fragments no free site, and 3 more layers gave no value. The 10 chances that a precursor reacts at a collision were 4.2 decades off, too high in 8, which misses, and is no better than guessing one value for all (rev-vdW-DF2 was 4.0 decades off, too high in 8, and misses). About half of those references are our estimates from the dose that saturates a face, whereas the calculation is for its best site. The 12 chances that H₂ or CH₄ reacts at a collision with a metal were 1.6 decades off, too high in 12, which passes (rev-vdW-DF2 was 1.0 decades off, too high in 10, and passes). The 43 full layers' densities were 27% off, which misses. On metals the outcome was right for 42 of 43 molecules that react on heating, and 18 of 27 that leave whole, which misses. Another 5 of its slowest cases hadn't ended. No rate was checked for a precursor of Mo, Ru or Hf, on a native oxide, or for any precursor on a layer.", "Outside the rates, energies are electronic ones, extrapolated to no smearing, with no zero-point, thermal or entropy terms and no spin–orbit coupling. They hold for this slab and coverage, and the slab's size wasn't varied for this case.", "The layer is one small, perfect patch, and its neighbours' rearranging adds noise to every energy. A molecule beside a gap, a step or an earlier loss may go much sooner. One that has made further bonds to the face or to its neighbours, which this layer leaves out, may go much later.", "These are calculated steps on ideal slabs, and no forecast of whether or where a film grows, even where the methods agree. A rule that we built on such steps called 22 of 50 published cases of selective deposition rightly (44%), where always saying “no selectivity” gets 25."], "doubts": ["Some of these results are doubtful; see the notes after them."], "binding": {"reference": "The binding counts from another form of the surface, 0.20 eV below the prepared one in r²SCAN+rVV10, which was met in this search, so that the surface's own rearrangement isn't taken for binding. “The surface alone” below is that form, whose levels and dipole can differ from the prepared one's.", "value": {"quantity": "adsorption energy, which is negative where it binds. With its sign turned it's the barrier to desorption, if none lies in the way of adsorption", "eV": {"r²SCAN+rVV10": -0.22, "optB88-vdW": -0.2, "rev-vdW-DF2": -0.17, "RPBE": 0.21}, "agreement": "The slab's 3 methods with dispersion agree on the sign, and span 0.05 eV, or 23% of r²SCAN+rVV10's value. RPBE, without dispersion, has the opposite sign to r²SCAN+rVV10."}, "held_by": "no bond or hydrogen bond, going by distances", "shortest_distances_Å": {"its H to the face's Ti": 2.16}, "states": {"the surface alone": {"bonded_neighbours_Å": {"Ti125": "N105 1.98, N143 2.09, N157 2.10, N160 2.11, N148 2.11"}, "bader_charges_e": {"Ti125": 1.87}, "work_function_eV": 3.1, "d_band_centres_from_the_fermi_level_eV": {"Ti125": 0.57}, "dipole_e_Å": -0.59}, "the free molecule": {"bonded_neighbours_Å": {"H273": "H274 0.74", "H274": "H273 0.74"}, "bader_charges_e": {"H273": 0.0, "H274": 0.0}, "homo_lumo_gap_eV": {"r²SCAN+rVV10": 10.91}}, "the bound molecule": {"bonded_neighbours_Å": {"Ti125": "N105 2.03, N160 2.10, N157 2.11, N143 2.11, N148 2.12", "H273": "H274 0.76", "H274": "H273 0.76"}, "bader_charges_e": {"Ti125": 1.85, "H273": 0.01, "H274": -0.01, "sum over the atoms from the gas": 0.0}, "work_function_eV": 3.07, "dipole_e_Å": -0.57}}, "vibrations": {"method": "r²SCAN+rVV10, harmonic, with imaginary wavenumbers written as negative", "moving_atoms": "H3", "zero_point_energy_less_the_reactants_eV": 0.12, "wavenumbers_per_cm": [4138, 2875, 1273, 1068, 972, 636, 311, 279, -74]}, "positions_Å": "N105 4.01 -1.33 10.22; Ti125 3.98 -1.35 12.25; N143 4.69 0.63 12.32; N148 5.99 -2.03 12.29; N157 2.00 -0.67 12.36; N160 3.34 -3.35 12.32; H273 4.14 -1.88 14.33; H274 3.77 -1.21 14.39"}, "reactions": [{"sort": "the group's replacement by the co-reactant", "equation": "C₅H₉O₂* + H₂ → tBuCOOH + H*", "reacting_bonds": {"where_the_path's_search_began": "at a Ti atom bonded to five N and one O, for the third molecule that was tried", "bonds_to_form": ["H274–O215"], "bonds_to_break": ["H273–H274"], "pairs_that_the_search_drew_together": ["H273–Ti138"], "bonds_free_to_break_or_stay": ["O214–Ti122", "O215–Ti138"]}, "outcome": "One saddle was found on the path.", "doubts": ["Some of these results are doubtful; see the notes after them."], "reference": "Its energies count from another form of the surface, 0.20 eV below the prepared one in r²SCAN+rVV10.", "values": [{"quantity": "barrier, from the bound molecule to the highest saddle", "eV": {"r²SCAN+rVV10": 1.9, "optB88-vdW": 1.94, "rev-vdW-DF2": 1.87, "RPBE": 1.66}, "agreement": "The slab's 3 methods with dispersion span 0.07 eV, or 4% of r²SCAN+rVV10's value."}, {"quantity": "energy of the highest saddle, from the reactants apart", "eV": {"r²SCAN+rVV10": 1.68, "optB88-vdW": 1.74, "rev-vdW-DF2": 1.7, "RPBE": 1.87}, "agreement": "The slab's 3 methods with dispersion agree on the sign, and span 0.06 eV, or 4% of r²SCAN+rVV10's value. RPBE, without dispersion, has the same sign as r²SCAN+rVV10."}, {"quantity": "reaction energy with all the products on the surface, from the reactants apart", "eV": {"r²SCAN+rVV10": 1.62, "optB88-vdW": 1.69, "rev-vdW-DF2": 1.66, "RPBE": 1.89}, "agreement": "The slab's 3 methods with dispersion agree on the sign, and span 0.07 eV, or 4% of r²SCAN+rVV10's value. RPBE, without dispersion, has the same sign as r²SCAN+rVV10."}, {"quantity": "reaction energy with the by-product in the gas, from the reactants apart", "eV": {"r²SCAN+rVV10": 2.22, "optB88-vdW": 2.3, "rev-vdW-DF2": 1.97, "RPBE": -0.03}, "agreement": "The slab's 3 methods with dispersion agree on the sign, and span 0.33 eV, or 15% of r²SCAN+rVV10's value."}, {"quantity": "desorption energy of the by-product, which includes the surface's relaxation afterwards, with no barrier searched for", "eV": {"r²SCAN+rVV10": 0.61, "optB88-vdW": 0.6, "rev-vdW-DF2": 0.31, "RPBE": -1.92}, "agreement": "The slab's 3 methods with dispersion agree on the sign, and span 0.30 eV, or 49% of r²SCAN+rVV10's value. RPBE, without dispersion, has the opposite sign to r²SCAN+rVV10."}], "states": [{"state": "the path's start", "is": "a minimum", "energy_eV": 1.02, "lengths_Å": {"H274–O215": 2.07, "H273–H274": 0.76, "H273–Ti138": 2.12, "O214–Ti122": 2.0, "O215–Ti138": 3.64}}, {"state": "the saddle", "is": "a saddle", "energy_eV": 1.68, "lengths_Å": {"H274–O215": 1.0, "H273–H274": 1.66, "H273–Ti138": 1.75, "O214–Ti122": 2.25, "O215–Ti138": 3.65}, "angles_deg": {"H273–H274–O215": 122, "Ti138–O215–H274": 17}, "imaginary_wavenumber_per_cm": 396, "bonded_neighbours_Å": {"Ti122": "N152 2.12, N151 2.12, N102 2.12, N143 2.13, N157 2.13, O214 2.25", "Ti138": "H273 1.75, N144 2.09, N143 2.13, N141 2.14, N152 2.15, N118 2.17", "O214": "C213 1.24, Ti122 2.25", "O215": "H274 1.00, C213 1.31", "H273": "Ti138 1.75", "H274": "O215 1.00"}, "bader_charges_e": {"Ti122": 1.94, "Ti138": 1.9, "O214": -1.27, "O215": -1.22, "H273": -0.51, "H274": 0.61}, "work_function_eV": 3.01, "dipole_e_Å": -0.51}, {"state": "the path's end", "is": "a minimum", "energy_eV": 1.62, "lengths_Å": {"H274–O215": 0.99, "H273–H274": 2.28, "H273–Ti138": 1.73, "O214–Ti122": 2.22, "O215–Ti138": 3.62}, "bonded_neighbours_Å": {"Ti122": "N151 2.12, N102 2.12, N157 2.13, N152 2.13, N143 2.14, O214 2.22", "Ti138": "H273 1.73, N144 2.08, N143 2.13, N141 2.14, N152 2.17, N118 2.19", "O214": "C213 1.24, Ti122 2.22", "O215": "H274 0.99, C213 1.30", "H273": "Ti138 1.73", "H274": "O215 0.99"}, "bader_charges_e": {"Ti122": 1.93, "Ti138": 1.9, "O214": -1.28, "O215": -1.21, "H273": -0.49, "H274": 0.62}, "work_function_eV": 3.02, "dipole_e_Å": -0.52}, {"state": "the surface after the step", "is": "a minimum", "lengths_Å": {"H273–Ti138": 1.75}, "bonded_neighbours_Å": {"Ti122": "N102 1.99, N152 2.11, N143 2.11, N151 2.11, N157 2.12", "Ti138": "H273 1.75, N143 2.11, N144 2.12, N152 2.12, N141 2.13, N118 2.22", "H273": "Ti138 1.75"}, "bader_charges_e": {"Ti122": 1.86, "Ti138": 1.92, "H273": -0.49}, "work_function_eV": 3.23, "dipole_e_Å": -0.72}, {"state": "the leaving gas", "is": "a molecule of C₅H₁₀O₂", "lengths_Å": {"H274–O215": 0.97}, "bonded_neighbours_Å": {"O214": "C213 1.20", "O215": "H274 0.97, C213 1.36", "H274": "O215 0.97"}, "bader_charges_e": {"O214": -1.23, "O215": -1.15, "H274": 0.59}, "homo_lumo_gap_eV": {"r²SCAN+rVV10": 5.91}}], "vibrations_at_its_top": {"method": "r²SCAN+rVV10, harmonic, with imaginary wavenumbers written as negative", "moving_atoms": "C5H11O2", "zero_point_energy_less_the_reactants_eV": 0.18, "wavenumbers_per_cm": [3150, 3148, 3141, 3123, 3120, 3113, 3096, 3041, 3030, 3027, 1655, 1615, 1521, 1497, 1490, 1487, 1480, 1466, 1446, 1414, 1391, 1384, 1309, 1246, 1232, 1212, 1056, 1040, 983, 961, 958, 877, 794, 759, 727, 592, 551, 531, 426, 393, 383, 327, 321, 305, 291, 267, 190, 154, 143, 135, 114, 96, 73, -377]}, "positions_Å": {"the saddle": "N102 2.68 1.33 10.28; N118 5.34 2.67 10.23; Ti122 2.67 1.34 12.40; Ti138 5.37 2.66 12.40; N141 6.02 4.70 12.33; N143 4.68 0.65 12.36; N144 7.35 2.00 12.37; N151 0.65 2.00 12.39; N152 3.33 3.35 12.40; N157 2.00 -0.68 12.37; C209 2.74 2.28 18.10; C210 3.28 1.34 17.02; C211 2.67 -0.03 17.22; C212 4.82 1.34 17.12; C213 3.05 1.85 15.60; O214 2.71 1.15 14.64; O215 3.43 3.09 15.47; H216 1.66 2.39 18.05; H217 3.21 3.26 18.06; H218 2.98 1.84 19.07; H219 3.08 -0.49 18.12; H220 1.59 0.06 17.35; H221 2.85 -0.70 16.38; H222 5.19 2.36 17.23; H223 5.12 0.75 17.99; H224 5.29 0.92 16.23; H273 5.36 2.78 14.15; H274 3.80 3.21 14.55", "the surface after the step": "N102 2.68 1.33 10.24; N118 5.35 2.67 10.23; Ti122 2.67 1.34 12.23; Ti138 5.34 2.66 12.45; N141 6.01 4.68 12.33; N143 4.66 0.66 12.34; N144 7.35 2.01 12.36; N151 0.67 2.00 12.37; N152 3.34 3.34 12.34; N157 2.01 -0.66 12.38; H273 5.27 2.66 14.20"}, "notes_on_the_results": {"doubts": ["The search met a form of the surface 0.20 eV below the one that it began from, and energies count from the lower. A state that doesn't share that form may be too high by about as much.", "The path's start lies 1.24 eV above the adsorbed complex. No path up to it was converged, so a higher saddle may lie there."]}}], "rates": {"about": "Rates are by transition-state theory, from each named method's energies on r²SCAN+rVV10's structures, with a value for each temperature. The spread is the range of the methods' logarithms. rev-vdW-DF2 and optB88-vdW are close kin, so their agreement shows little. Gases are ideal, with their translation, rigid rotation, symmetry number and spin. Calculated vibrations are r²SCAN+rVV10's harmonic ones, of the whole molecule and of the surface's light atoms that it engages. A small imaginary one counts as real, and any under 50 cm⁻¹ is raised to that. Every site is taken to cover 0.2 nm², to match the calculated one, to ignore its neighbours and to trap each molecule that strikes it while it's empty. Desorption follows from that by detailed balance. “At once” marks a constant over kT/h, about 10¹³ s⁻¹, where this theory fails and no spread is given. A reaction's rate is how fast an unreacted site is converted for good, if that were its only reaction. A layer's group that leaves as a molecule counts as lost only once it's in the gas. The rate includes the wait for a molecule, so it can't exceed the collisions, and methods that all reach that limit may still differ on the barrier. Tunnelling, other conformers and a weakly bound molecule's free gliding are left out, so the spread isn't the whole error. These are single steps on an ideal face, and not rates of growth.", "celsius": [150, 250, 350, 450], "gas_pressure_Pa": 10, "log10_collisions_with_a_site_per_second": [5.3, 5.2, 5.2, 5.1], "the_whole_molecule": {"vibrations": "calculated", "entropy_of_adsorption_J_per_mol_K_at_250_C_and_1_bar": -98, "desorption": {"log10_prefactor_per_second_at_250_C": 14.1, "arrhenius_activation_energy_eV_at_250_C": {"r²SCAN+rVV10": 0.11}, "log10_rate_constant_per_second": {"r²SCAN+rVV10": [12.8, 13.0, "at once", "at once"], "rev-vdW-DF2": ["at once", "at once", "at once", "at once"], "optB88-vdW": ["at once", "at once", "at once", "at once"]}}, "log10_share_of_sites_taken_if_it_did_not_react": {"r²SCAN+rVV10": [-7.5, -7.8, -8.0, -8.2], "rev-vdW-DF2": [-8.2, -8.3, -8.5, -8.5], "optB88-vdW": [-7.8, -8.1, -8.2, -8.3], "spread": [0.7, 0.5, 0.5, 0.3]}}, "reactions": [{"equation": "C₅H₉O₂* + H₂ → tBuCOOH + H*", "vibrations": "calculated", "over_its_transition_state_from_the_bound_molecule": {"log10_prefactor_per_second_at_250_C": 11.9, "arrhenius_activation_energy_eV_at_250_C": {"r²SCAN+rVV10": 1.93, "rev-vdW-DF2": 1.9, "optB88-vdW": 1.97}, "log10_rate_constant_per_second": {"r²SCAN+rVV10": [-11.1, -6.7, -3.7, -1.6], "rev-vdW-DF2": [-10.8, -6.4, -3.5, -1.4], "optB88-vdW": [-11.6, -7.1, -4.1, -1.9], "spread": [0.8, 0.7, 0.6, 0.5]}}, "log10_reverse_rate_constant_per_second": {"r²SCAN+rVV10": [12.6, 12.7, 12.7, 12.8], "rev-vdW-DF2": [12.8, 12.8, 12.9, 12.9], "optB88-vdW": [12.7, 12.8, 12.8, 12.9], "spread": [0.2, 0.1, 0.2, 0.1]}, "desorption_of_its_by_product": "at once", "log10_chance_that_a_colliding_molecule_reacts_before_it_leaves": {"r²SCAN+rVV10": [-23.9, -19.8, -16.9, -14.9], "rev-vdW-DF2": [-24.2, -20.0, -17.1, -15.1], "optB88-vdW": [-24.7, -20.4, -17.5, -15.3], "spread": [0.8, 0.6, 0.6, 0.4]}, "log10_rate_per_site_per_second": {"r²SCAN+rVV10": [-18.7, -14.5, -11.8, -9.8], "rev-vdW-DF2": [-18.9, -14.8, -12.0, -9.9], "optB88-vdW": [-19.5, -15.2, -12.3, -10.2], "spread": [0.8, 0.7, 0.5, 0.4]}}]}, "notes_on_the_results": {"doubts": ["The layer is crowded, in that its weakest molecule gains 1.5 eV less than a lone one in r²SCAN+rVV10. Any one molecule's loss can relieve that, so a fast loss may only thin the layer."]}, "run_times": ["r²SCAN+rVV10 relaxation, with the learned potential PET-MAD choosing the steps, 6 runs (257 to 274 atoms): 241 to 3,529 s each on 16 vCPUs (AMD EPYC, Intel Xeon).", "r²SCAN+rVV10 single point, with a search for lower electronic states, 3 runs (272 to 274 atoms): 1,328 to 4,320 s each on 16 vCPUs (AMD EPYC, Intel Xeon).", "r²SCAN+rVV10 relaxation of a molecule in the DFT code, with the learned potential PET-MAD choosing the steps, 2 runs (2 to 17 atoms): 13 to 62 s each on 8 vCPUs (AMD EPYC, Intel Xeon).", "r²SCAN+rVV10 single point of a molecule in the DFT code, with a search for lower electronic states, 2 runs (2 to 17 atoms): 18 to 63 s each on 8 vCPUs (AMD EPYC, Intel Xeon).", "search for the step's paths with the learned potential PET-MAD and D3(BJ) (274 atoms): 7,631 s on 32 vCPUs (Intel Xeon).", "r²SCAN+rVV10 search for saddles and their ends in the DFT code, with the learned potential PET-MAD choosing the steps (274 atoms): 14,648 s on 16 vCPUs (Intel Xeon).", "a run of the DFT code that needed more memory, 6 runs (257 to 274 atoms): 1,168 to 4,973 s each on 16 vCPUs (AMD EPYC, Intel Xeon).", "r²SCAN+rVV10 single point, with a search for lower electronic states, 6 runs (257 to 274 atoms): 580 to 1,644 s each on 32 vCPUs (AMD EPYC, Intel Xeon).", "anneals by molecular dynamics, and relaxations with a learned potential, and not DFT (257 atoms): 43 s on one shared H100.", "rev-vdW-DF2 single point of a molecule in the DFT code, with a search for lower electronic states, 2 runs (2 to 17 atoms): 10 to 21 s each on 8 vCPUs (AMD EPYC).", "optB88-vdW single point of a molecule in the DFT code, with a search for lower electronic states, 2 runs (2 to 17 atoms): 10 to 21 s each on 8 vCPUs (AMD EPYC).", "RPBE single point of a molecule in the DFT code, with a search for lower electronic states, 2 runs (2 to 17 atoms): 6 to 16 s each on 8 vCPUs (AMD EPYC).", "rev-vdW-DF2 single point, with a search for lower electronic states (272 atoms): 601 s on 16 vCPUs (AMD EPYC).", "optB88-vdW single point, with a search for lower electronic states (272 atoms): 705 s on 16 vCPUs (AMD EPYC).", "RPBE single point, with a search for lower electronic states (272 atoms): 980 s on 16 vCPUs (Intel Xeon).", "rev-vdW-DF2 single points on 4 structures in the DFT code, with a search for lower electronic states (274 atoms): 1,491 s on 16 vCPUs (AMD EPYC).", "optB88-vdW single points on 4 structures in the DFT code, with a search for lower electronic states (274 atoms): 3,127 s on 16 vCPUs (AMD EPYC).", "RPBE single points on 4 structures in the DFT code, with a search for lower electronic states (274 atoms): 2,513 s on 16 vCPUs (AMD EPYC).", "r²SCAN+rVV10 force constants by finite differences in the DFT code, 11 runs (257 to 274 atoms): 520 to 13,725 s each on 16 vCPUs (AMD EPYC, Intel Xeon).", "r²SCAN+rVV10 force constants by finite differences in the DFT code, 2 runs (2 to 17 atoms): 25 to 615 s each on 8 vCPUs (AMD EPYC)."]}